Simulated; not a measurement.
{"property": "core-level binding energies and their shifts (XPS)", "surface": "bare TiN(100)", "species": "What this step leaves on the surface.", "step": "Dissociative adsorption, on bare TiN(100): SiMe₃Cl dissociates at its bond to Cl", "equation": "SiMe₃Cl → SiMe₃* + Cl*", "notation": "A star marks what is bound to the surface. Me is methyl.", "molecules": ["SiMe₃Cl, chlorotrimethylsilane"], "structure_from": "r²SCAN+rVV10 in our DFT code relaxed it, after a search with a learned potential. In that functional the step's energy is -1.43 eV, where a negative one is downhill. That doesn't show that the step occurs, and the product may have lower forms.", "series": ["Core levels after a step on several surfaces: SiMe₃Cl dissociates at its bond to Cl, changing the surface", "Core levels after a step on bare TiN(100): SiMe₃L dissociates at its bond to L, changing the ligand L", "Core levels after a step on bare TiN(100): a precursor of Si dissociates at its bond to Cl, changing the rest of the precursor"], "slab": "The slab was cut from the bulk crystal, with 4 atomic layers. The lowest 2 are held at the bulk's places. Here its cell has 52 Ti, 52 N, Si, 3 C, 9 H and Cl in all, on 1.16 nm², which makes 0.86 of the added species per nm².", "definition": "A binding energy is the energy that takes one electron out of that atom's core shell, with the other electrons relaxed and the nuclei held, as in the main line of an X-ray photoelectron spectrum (XPS). It counts from the Fermi level. For a shift from a gas, the clean face's work function is added. A shift is this line less the other, so that a positive one is a higher binding energy. Its initial-state part is the change in the depth of the shell's Kohn–Sham level without a hole, and its final-state part is the rest, which is negative where the hole is better screened. Satellites, multiplets and vibrations are left out.", "method": "Plane-wave PAW DFT in VASP 6.6.1, in r²SCAN, RPBE and PBEsol, all on that one structure, with a cutoff of 450 eV, real-space projectors, Gaussian smearing of 0.15 eV, a Γ-centred 3×3 mesh, and the Coulomb kernel cut off across the vacuum. The PAW files are Ti_sv, N_GW, Si_GW, C, H and Cl_GW. Each energy is the difference of two self-consistent total energies, with and without the hole (ΔSCF). The hole is spherical and has no spin, and the rest of the core is frozen. The runs have no spin. The electron goes to the Fermi level. Our own classical correction, for a charge and its mirror image with the calculated dipole, takes out the repulsion of the hole's periodic images. Charges are Bader's, from critic2, and count the hole's own. They're only a rough guide to a shift, since a hole makes its atom's basin swell, and the border between two atoms of one element moves easily. So a species' gain of Bader electrons overstates what the hole draws from the slab, most of all where its atom is bonded to the surface. A bond here is a distance within about 0.4 Å of the sum of two covalent radii. For H that is 0.3 Å, so a line's fragment may be named without an H that bridges to the surface.", "scale": "The calculation gives only differences, so each functional is made to match one measured line of each element, which no shift depends on: Si 2p3/2 at 107.1 eV in SiH4 gas (our estimate from the 107.3 eV that Ozaki et al., 2016 give for Si 2p, which we take for the doublet's centre); Cl 2p3/2 at 207.39 eV in HCl gas (as given by Beach, 1985); C 1s at 290.84 eV in CH4 gas (as given by Wang and Chong, 2025); Ti 2p3/2 at 453.8 eV from the Fermi level in titanium (as given by the X-Ray Data Booklet); N 1s at 405.52 eV in NH3 gas (as given by Jana and Herbert, 2023).", "known_errors": "Our lab check was on faces of metals, clean and with atoms or small molecules. r²SCAN missed 19 measured shifts of the substrate's own top atoms by 0.07 eV on average, or 20% of their mean size (RPBE by 0.06 eV and PBEsol by 0.06 eV), and by 0.1 at most, and had the right sign in 15 of the 15 of 0.2 eV or more. It missed 34 binding energies by 0.20 eV on average, or 0.05% (RPBE by 0.26 eV and PBEsol by 0.27 eV), and by 0.7 at most. In a change of those from one species or surface to another it missed by 0.29 eV, or 23% of the changes' mean size. That met our own marks. It had no case like this one, with such a species on this sort of substrate, so these values' errors may be larger. The scale of Ti is set in a metallic crystal, and carries over to other materials less well. On such scales r²SCAN's binding energies of gases were off from measurements by -0.1 to +0.1 eV for Sn, -1.2 to -0.3 eV for Ti, -1.1 to -0.3 eV for Cr, +0.3 to +0.4 eV for Fe and +0.2 to +0.9 eV for Co (at most 0.3%), and no other element was tested. A distance between such a line and another element's has that error too, and shifts between like compounds should be surer. On the molecules by which we chose the PAW files, r²SCAN's shifts differed on average from those of all-electron PySCF, whose whole core relaxes, by 0.18 eV for Si (7%; 6 molecules; 0.11 eV in the final-state part alone), 0.09 eV for Cl (3%; 7 molecules; 0.03 eV in the final-state part alone), 0.05 eV for C (1%; 10 molecules; 0.03 eV in the final-state part alone), 0.09 eV for Ti (3%; 3 molecules; 0.10 eV in the final-state part alone) and 0.04 eV for N (1%; 8 molecules; 0.02 eV in the final-state part alone). In tests on Al, Cu or Ru, a line moved by 0.02 eV on average and 0.07 at most with the holes twice as far apart, at the same coverage (6 holes, in PBEsol); by 0.01 eV on average and 0.02 at most with a finer k-mesh (6 holes, in PBEsol); by 0.04 eV on average and 0.14 at most with a cutoff of 600 eV and exact projectors (6 holes, in r²SCAN). At the top of a tall species the holes' distance moved one by 0.11 eV. No thicker slab of a metal was tested. No shift of a surface species from a free molecule was checked against measurements, and such a one also has the error of the face's vacuum level. The lines are for this coverage, and include the field of the species in the other cells. In three PBEsol tests outside metals, a quarter of the coverage moved a line by 0.14 to 0.37 eV, or 14 to 27% of the species' change to the vacuum level. A line also depends on its structure: bonds 0.02 Å shorter moved one molecule's Hf 4f by 0.22 eV.", "substrate": {"about": "Its own lines are of a hole in a supercell of 128 atoms of the bulk crystal, at the slab's calculated lattice. The scales' crystals have lattices of their own, so even a pure metal's line can differ a little from the one that sets its scale.", "binding_energy_eV": {"Ti 2p3/2": {"r²SCAN": 454.73, "RPBE": 454.75, "PBEsol": 454.76}, "N 1s": {"r²SCAN": 397.22, "RPBE": 397.22, "PBEsol": 397.43}}, "clean_face's_work_function_eV": {"r²SCAN": 2.71, "RPBE": 2.63, "PBEsol": 2.91}, "work_function_with_the_species_in_r²SCAN_eV": 3.18}, "lines": [{"line": "Si 2p3/2", "atom": "Si1", "which_is": "Si in C3H9Si, bonded to 3 C, and to N of the surface", "atoms_like_it_with_itself": 1, "bond_lengths_ang": {"C": [1.87, 1.89, 1.89], "surface N": [1.76]}, "height_over_the_clean_face's_outermost_heavy_atom_ang": 2.0, "binding_energy_eV": {"r²SCAN": 101.61, "RPBE": 101.5, "PBEsol": 101.44}, "shifts": [{"from": "free SiMe3Cl's Si bonded to 3 C and Cl", "eV": {"r²SCAN": -2.59, "RPBE": -2.68, "PBEsol": -2.55}, "initial-state_part_in_r²SCAN_eV": -0.46, "final-state_part_in_r²SCAN_eV": -2.13}], "in_r²SCAN": {"bader_charge_without_and_with_the_hole_e": [2.83, 2.07], "species'_gain_of_bader_electrons_with_the_hole": 0.65, "correction_for_the_hole's_images_already_included_eV": -0.04}}, {"line": "Cl 2p3/2", "atom": "Cl2", "which_is": "Cl, bonded to Ti of the surface", "atoms_like_it_with_itself": 1, "bond_lengths_ang": {"surface Ti": [2.39]}, "height_over_the_clean_face's_outermost_heavy_atom_ang": 2.4, "binding_energy_eV": {"r²SCAN": 198.24, "RPBE": 198.21, "PBEsol": 198.18}, "shifts": [{"from": "free SiMe3Cl's Cl bonded to Si", "eV": {"r²SCAN": -4.37, "RPBE": -4.42, "PBEsol": -4.24}, "initial-state_part_in_r²SCAN_eV": -1.94, "final-state_part_in_r²SCAN_eV": -2.43}], "in_r²SCAN": {"bader_charge_without_and_with_the_hole_e": [-0.73, -0.03], "species'_gain_of_bader_electrons_with_the_hole": 0.35, "correction_for_the_hole's_images_already_included_eV": -0.06}}, {"line": "C 1s", "atom": "C3", "which_is": "C in C3H9Si, bonded to 3 H and Si", "atoms_like_it_with_itself": 3, "bond_lengths_ang": {"H": [1.09, 1.09, 1.1], "Si": [1.87]}, "height_over_the_clean_face's_outermost_heavy_atom_ang": 2.9, "binding_energy_eV": {"r²SCAN": 285.22, "RPBE": 285.15, "PBEsol": 285.07}, "shifts": [{"from": "free SiMe3Cl's C bonded to 3 H and Si", "eV": {"r²SCAN": -2.22, "RPBE": -2.34, "PBEsol": -2.22}, "initial-state_part_in_r²SCAN_eV": -0.2, "final-state_part_in_r²SCAN_eV": -2.02}], "in_r²SCAN": {"bader_charge_without_and_with_the_hole_e": [-0.76, -1.45], "species'_gain_of_bader_electrons_with_the_hole": 0.44, "range_of_the_like_atoms'_initial-state_shifts_from_this_one_eV": [-0.01, 0.1], "correction_for_the_hole's_images_already_included_eV": -0.05}}, {"line": "Ti 2p3/2", "atom": "Ti4", "which_is": "surface Ti bonded to 5 N, and to Cl of the species", "atoms_like_it_with_itself": 1, "bond_lengths_ang": {"N": [2.1, 2.12, 2.14, 2.15, 2.17], "species Cl": [2.39]}, "height_over_the_clean_face's_outermost_heavy_atom_ang": 0.0, "binding_energy_eV": {"r²SCAN": 455.15, "RPBE": 455.11, "PBEsol": 455.1}, "shifts": [{"from": "the substrate's own line", "eV": {"r²SCAN": 0.43, "RPBE": 0.36, "PBEsol": 0.35}, "initial-state_part_in_r²SCAN_eV": 0.53, "final-state_part_in_r²SCAN_eV": -0.1}], "in_r²SCAN": {"bader_charge_without_and_with_the_hole_e": [1.91, 1.53], "correction_for_the_hole's_images_already_included_eV": 0.0}}, {"line": "N 1s", "atom": "N5", "which_is": "surface N bonded to 5 Ti, and to Si of the species", "atoms_like_it_with_itself": 1, "bond_lengths_ang": {"Ti": [2.24, 2.24, 2.25, 2.25, 2.39], "species Si": [1.76]}, "height_over_the_clean_face's_outermost_heavy_atom_ang": 0.3, "binding_energy_eV": {"r²SCAN": 397.58, "RPBE": 397.53, "PBEsol": 397.7}, "shifts": [{"from": "the substrate's own line", "eV": {"r²SCAN": 0.36, "RPBE": 0.31, "PBEsol": 0.27}, "initial-state_part_in_r²SCAN_eV": 0.06, "final-state_part_in_r²SCAN_eV": 0.3}], "in_r²SCAN": {"bader_charge_without_and_with_the_hole_e": [-2.09, -1.67], "correction_for_the_hole's_images_already_included_eV": -0.01}}], "agreement_of_the_functionals": {"shifts_whose_sign_they_agree_on": 5, "shifts_whose_sign_they_disagree_on": 0, "their_mean_span": "0.12 eV, or 6% of the shifts' mean size"}, "clean_face's_top_atoms'_binding_energies_in_r²SCAN_eV": ["N bonded to 5 Ti, 0.0 Å deep: 396.83", "Ti bonded to 5 N, 0.2 Å deep: 454.80", "N bonded to 6 Ti, 2.2 Å deep: 397.44", "Ti bonded to 6 N, 2.2 Å deep: 454.55"], "structure": {"about": "In Å, with z along the outward normal. The atoms with lines are numbered, and the rest of the species and the slab's nearest atoms follow.", "cell_ang": [[10.77, 0.0, 0.0], [0.0, 10.77, 0.0], [0.0, 0.0, 21.0]], "atoms": ["Si1 0.00 0.00 0.00", "Cl2 -1.05 -4.65 0.43", "C3 1.36 -0.92 0.91", "Ti4 -1.07 -4.70 -1.96", "N5 0.20 -0.12 -1.75", "C -1.62 -0.76 0.60", "H -1.74 -0.42 1.63", "H -2.56 -0.45 0.12", "H -1.57 -1.85 0.61", "C 0.06 1.79 0.61", "H -0.34 1.77 1.63", "H 1.09 2.16 0.67", "H -0.54 2.56 0.12", "H 2.36 -0.55 0.67", "H 1.21 -0.78 1.99", "H 1.34 -1.99 0.71", "N -0.64 -6.75 -2.05", "N -3.14 -5.09 -2.06", "N -1.47 -2.60 -2.07", "N 1.04 -4.26 -2.05", "N -1.05 -4.67 -4.14", "Ti 0.62 -2.28 -2.16", "Ti 2.36 0.30 -2.17", "Ti -1.98 -0.54 -2.14", "Ti -0.23 2.05 -2.14", "Ti 0.18 -0.11 -4.14", "N -3.96 -0.95 -2.01", "N 1.85 2.37 -2.02", "N -2.31 1.54 -2.01", "Ti -2.73 -7.15 -2.17", "Ti -3.54 -3.04 -2.17", "N 2.68 -1.78 -2.03", "Ti 1.44 -6.30 -2.17", "Ti -3.10 -5.08 -4.19", "Ti -0.64 -6.74 -4.17", "Ti 0.99 -4.26 -4.18", "Ti -1.46 -2.61 -4.17", "N 0.60 -2.19 -4.16", "N 2.26 0.29 -4.16", "N -1.88 -0.53 -4.16"]}, "run_times": ["the ground state of a slab in VASP, in PBEsol and then RPBE and then r²SCAN (118 atoms): 1,914 s on 16 vCPUs (Intel Xeon).", "a core hole of a slab in VASP, in PBEsol and then RPBE and then r²SCAN, 5 runs (118 atoms): 1,950 to 3,397 s each on 16 vCPUs (AMD EPYC, Intel Xeon)."]}